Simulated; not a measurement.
{"formula": "Ca10Sb4O3", "space_group": "I4/mmm", "property": "optical response and colour of a metal", "method": {"name": "r²SCAN", "program": "dft", "known_error": "In our tests on 21 metals, its reflectance near 633 nm missed the measured one by 4 percentage points in the median, but by 19 to 28 in copper, TiN and AuAl₂, and in an earlier test by 38 in VN."}, "notes": ["The spectrum is that of independent particles, without local fields or spin–orbit coupling. The free electrons' damping isn't calculated, but taken as 0.1 eV. The transitions between bands are smeared by 0.1 eV, and their lifetimes, which would smooth peaks and dips, are left out.", "A reflectance is a flat surface's at normal incidence, and the colour is that of its mirror reflection in daylight. They and ε are means over polarisations. The film is free-standing and has that mean ε, and the sunlight is AM1.5G. The sphere is far smaller than the wavelength, and a value for a range is a mean over photon energy.", "The lowest plasmon is taken as the first energy at which ε₁ rises through zero with an ε₂ under 2, or under 5 if that zero is sharp. The strongest peak of energy loss can lie far higher. Over 8 eV ε₁ often grazes zero, so the plasmon can be many eV wide, and another zero could have counted. Its energy hasn't been tested against measurement."], "structure": {"cell": {"a": 4.729, "c": 35.774}, "sites": [["Ca", "4c", 0, 0.5, 0], ["Ca", "4e", 0, 0, 0.0679], ["Ca", "4e", 0, 0, 0.213], ["Ca", "8g", 0, 0.5, 0.1362], ["Sb", "4e", 0, 0, 0.3017], ["Sb", "4e", 0, 0, 0.4328], ["O", "2a", 0, 0, 0], ["O", "4e", 0, 0, 0.1329]], "relaxed_in": "r²SCAN", "starting_structure": "a calculated one from the Alexandria database"}, "values": {"unscreened_plasma_energy_of_free_electrons_eV": 2.14, "least_unscreened_plasma_energy_over_polarisations_eV": 0.7, "polarisation_of_plasmon_and_onset": "across c", "lowest_plasmon_eV": 8.75, "interband_onset_eV": null, "reflectance_percent": {"450 nm": 29, "550 nm": 20, "633 nm": 15, "650 nm": 15}, "permittivity_at_633_nm": {"ε1": 4.6, "ε2": 1.3}, "interband_ε2": {"0.5 eV": 25, "0.75 eV": 13, "1 eV": 8.9, "1.25 eV": 3.7, "1.5 eV": 1.5, "2 eV": 1.0, "3 eV": 5.9, "5 eV": 9.5}, "colour_CIELAB": {"L*": 52, "a*": -3, "b*": -15, "C*": 15}, "sunlight_absorbed_by_an_opaque_piece_percent": 71, "daylight_through_a_10_nm_film_percent": 82, "width_of_hyperbolic_range_eV": 0.04, "absorption_of_a_small_sphere_in_water_um2_per_um3": {"400 to 700 nm": 4.2, "700 to 1350 nm": 14}, "mean_interband_ε2_from_800_to_2500_nm": 9.3}, "ground_state": {"method": "r²SCAN", "program": "dft", "energy_above_hull_meV_per_atom": 81, "magnetic_order": "none"}, "notes_on_the_results": {"notes": ["The free electrons' plasma energy is 2.14 eV (2.6 across c and 0.7 along c). The plasmon is given for light polarised across c, where the crystal conducts best. That polarisation's ε₁ first rises through zero at 1.33 eV, but with an ε₂ of 2.7 that is too damped to count as a plasmon. With such a loss a zero counts only if its width is under a fifth of its energy, and this one's width is 0.49 eV. The lowest zero that is sharp, or has little loss, is the plasmon at 8.75 eV. By axis, the lowest plasmons are: none under 8 eV (a zero at 1.33 eV is too damped) across c and 1.43 eV along c.", "Up to 8 eV, the mean ε₂ of the transitions between bands has local peaks of 28 at 0.4 eV and 12 at 4.5 eV. For light polarised across c, the ε₂ of the transitions between bands is already over 1 at 0.3 eV, the lowest energy that is looked at, so no onset is given. But it falls under 1 higher up. Counting only energies below 5 eV, it stays there longest from 2.04 eV, and that stretch ends at 2.41 eV. A clear window, in which it stays under 1 just above the plasmon, is looked for only where the plasmon lies under 5 eV.", "Between 0.5 and 5 eV, a small sphere of it in water absorbs with its most prominent peak at 1.32 eV, where its cross-section for each volume is 27 μm² per μm³ and ε is −2.6 + 3.3i for the polarisation that absorbs most. By 5 eV that cross-section has risen further, to 51. The sphere's plasmon needs ε₁ near −3.5 and a small ε₂.", "From 0.3 eV, the lowest energy that is looked at, to 0.56 eV, ε₁ is negative for one polarisation and positive for another, and that is the widest of several such stretches. But to count as hyperbolic it has to be larger in size than ε₂ in both, and no such range is 0.05 eV wide. Within that stretch it comes nearest at 0.30 eV, where ε is −45 + 37i across c and 48 + 31i along c."]}, "run_times": {"this_property": ["r²SCAN single point with independent-particle optics (17 atoms, 243 k-points, 256 bands, k·p interpolation between the k-points): 2.1 min on 16 vCPUs (Intel Xeon)."]}}